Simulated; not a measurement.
{"material": "P6/mmm SrPd₅(10-10) on Pm-3n Nb₃Au(110)", "family": "joints between two conductors", "design": {"substrate": "Nb3Au", "film": "SrPd5", "fit": 1}, "method": "One abrupt interface between two stoichiometric slabs in vacuum, at 0 K, with the film strained to the substrate. Indices are on the axes of each space group's standard setting. Each crystal was relaxed beforehand in r²SCAN+rVV10 in VASP. The learned potential PET-MAD ranked its faces and endings, and with D3 chose the arrangement, and but for magnetic metals and some other magnets set the film's thinning and inner displacements and each slab's far face, which DFT holds as they are. r²SCAN+rVV10 in our DFT code (PAW, 480 eV, dipole correction) relaxed up to 6 Å on each side of the interface, and the same atoms of each slab alone, for up to three pairs of endings. The values are those of the pair with the highest work of separation less the cost of its two cuts, which is the potential's less what the bare slabs gain in DFT.", "check_against_measurements": {"summary": "The works were compared with published values for 30 pairs. The 6 pairs of solid elements, whose values rest on estimated surface energies, were 0.27 J/m² off (root mean square), but the 24 of a metal on a carbide, nitride or boride, mostly measured as liquid drops and then raised by 28% (the median by which the solid metals' calculated surface energies exceed their liquids' measured surface tensions), were 1.3 J/m² too high on average, and their differences hardly beat predicting none (1.15 against 1.26 J/m²). The work functions of 41 faces, nearly all of elements, were 0.31 eV off, and 0.11 eV too low on average. Works between other compounds, and the distance, are unchecked. About a fifth of the library was added after this comparison: most of its magnets, ordered alloys and semimetals, every crystal of over 24 atoms, and those with Pr, Nd or a noble gas.", "properties": {"work of separation": {"bar": "missed, with an error in a change of 1.18 J/m², against a bar of 0.45 and 1.44 for predicting no change", "least_change_taken_as_resolved": "1.45 J/m²"}, "contact potential": {"bar": "missed, with an error in a change of 0.41 eV, against a bar of 0.30 and 0.82 for predicting no change", "least_change_taken_as_resolved": "0.45 eV"}}}, "warnings": ["Nothing tests how far the two crystals would react in time, or whether this interface could be grown. Other faces, endings or oxygen contents can give very different values."], "caution": "Some of these results are doubtful; see the notes after them.", "substrate": {"formula": "Nb3Au", "space_group": "Pm-3n", "lattice_lengths_A": [5.203, 5.203, 5.203], "face": "(110)", "cells_in_the_ending": 1, "outer_planes_before_relaxing": "Nb₂, Nb₂ at 0.9 Å, Au₂ at 1.8 Å, Nb₂ at 2.8 Å", "on_the_relaxed_bare_face": "each element's outermost atom lies at a depth of 0.0 Å for Nb and 1.4 Å for Au", "bare_work_function_eV": 4.17}, "film": {"formula": "SrPd5", "space_group": "P6/mmm", "lattice_lengths_A": [5.387, 5.387, 4.39], "face": "(10-10)", "cells_in_the_ending": 1, "outer_planes_before_relaxing": "Pd, Pd₂ at 0.8 Å, Pd at 1.6 Å", "on_the_relaxed_bare_face": "each element's outermost atom lies at a depth of 0.0 Å for Pd and 2.9 Å for Sr", "note": "The lattice lengths are the unstrained crystal's, and the bare levels the strained film's.", "bare_work_function_eV": 5.33}, "fit": "5 cells of SrPd₅(10-10) on 3 of Nb₃Au(110), with [1-210] along [001], in 114.9 Å² and 186 atoms; the film is strained by +0.6% and −3.4% in the plane and +1.6% along its normal", "values": {"work_of_separation_J_per_m2": 4.87, "shortest_distance_across_A": 2.49, "contact_potential_eV": 1.16}, "standard_errors": {}, "definitions": {"work_of_separation_J_per_m2": "The energy to part the interface into two relaxed slabs, with the film still strained.", "shortest_distance_across_A": "The shortest distance between an atom of the substrate and one of the film.", "contact_potential_eV": "The film's work function less the substrate's, on the bare faces that join."}, "search": ["the learned potential PET-MAD, with D3's dispersion, relaxed 48 placings of 6 pairs of endings, and has a work of separation of 5.19 J/m² for this one", "Nb₃Au ends, before relaxing and in one cell of its face, in Nb₂, Nb₂ at 0.9 Å, Au₂ at 1.8 Å, Nb₂ at 2.8 Å", "SrPd₅ ends, before relaxing and in one cell of its face, in Pd, Pd₂ at 0.8 Å, Pd at 1.6 Å"], "other_endings": ["in the same DFT with Nb₃Au ending in Au, Nb₂ at 0.9 Å, Nb₂ at 1.8 Å, Nb₂ at 2.8 Å (the cut goes through a plane of Au₂, and leaves it partly filled, with Au), which ranks 0.37 J/m² behind: contact potential +0.90 eV and work of separation 4.52 J/m², with a bare work function of 4.43 eV for Nb₃Au and Pd–Nb nearest across (its joined cell's furthest atom, of Pd, moved 2.04 Å; less sure, for a rearranged joined cell)", "in the same DFT with Nb₃Au ending in Nb₂, Au₂ at 0.9 Å, Nb₂ at 1.8 Å, Nb₂ at 2.8 Å, which ranks 0.54 J/m² behind: contact potential +1.43 eV and work of separation 4.34 J/m², with a bare work function of 3.90 eV for Nb₃Au and Pd–Nb nearest across (its joined cell's furthest atom, of Pd, moved 2.80 Å; less sure, for a rearranged joined cell)"], "bonding": "shortest distance across 2.49 Å (Pd–Nb, the film's atom first); contacts within 1.17 times their covalent radii and 0.7 Å of both atoms' shortest: Pd–Nb 42.7 per nm² at 2.49–3.38 Å, Pd–Au 5.2 per nm² at 2.69–2.91 Å", "structure": {"cell_A": [[5.203, 0.0, 0.0], [0.0, 22.076, 0.0], [0.0, 0.0, 40.32]], "symbols": "Nb Nb Au Au Nb Nb Nb Nb Nb Nb Au Au Nb Nb Nb Nb Nb Nb Au Au Nb Nb Nb Nb Nb Nb Au Au Nb Nb Nb Nb Nb Nb Au Au Nb Nb Nb Nb Nb Nb Au Au Nb Nb Nb Nb Nb Nb Au Au Nb Nb Nb Nb Nb Nb Au Au Nb Nb Nb Nb Nb Nb Au Au Nb Nb Nb Nb Nb Nb Au Au Nb Nb Nb Nb Nb Nb Au Au Nb Nb Nb Nb Nb Nb Au Au Nb Nb Nb Nb Sr Pd Pd Pd Pd Pd Sr Pd Pd Pd Pd Pd Sr Pd Pd Pd Pd Pd Sr Pd Pd Pd Pd Pd Sr Pd Pd Pd Pd Pd Sr Pd Pd Pd Pd Pd Sr Pd Pd Pd Pd Pd Sr Pd Pd Pd Pd Pd Sr Pd Pd Pd Pd Pd Sr Pd Pd Pd Pd Pd Sr Pd Pd Pd Pd Pd Sr Pd Pd Pd Pd Pd Sr Pd Pd Pd Pd Pd Sr Pd Pd Pd Pd Pd Sr Pd Pd Pd Pd Pd", "substrate_atoms": 96, "positions_from_the_learned_potential_A": [[2.61, 1.03, 6.58], [0.01, 2.64, 6.58], [0.0, 22.01, 7.25], [2.61, 3.74, 7.25], [2.6, 6.49, 8.16], [0.0, 4.54, 8.16], [1.31, 1.84, 9.1], [3.91, 1.84, 9.1], [2.61, 4.65, 9.95], [0.0, 6.39, 9.95], [0.0, 3.68, 10.91], [2.6, 0.0, 10.91], [2.6, 2.76, 11.82], [0.0, 0.92, 11.82], [1.3, 5.52, 12.74], [3.9, 5.52, 12.74], [2.6, 0.92, 13.66], [0.0, 2.76, 13.66], [0.0, 0.0, 14.58], [2.6, 3.68, 14.58], [2.6, 6.44, 15.48], [5.2, 4.63, 15.42], [1.3, 1.74, 16.37], [3.89, 1.77, 16.39], [2.57, 4.58, 17.26], [5.17, 6.43, 17.28], [0.01, 3.63, 18.0], [2.56, 22.02, 18.23], [2.55, 2.6, 18.98], [5.13, 0.96, 19.19], [1.21, 5.62, 19.83], [3.82, 5.23, 19.75], [2.61, 8.39, 6.58], [0.01, 9.99, 6.58], [0.0, 7.29, 7.25], [2.61, 11.1, 7.25], [2.6, 13.85, 8.16], [0.0, 11.9, 8.16], [1.31, 9.2, 9.1], [3.91, 9.2, 9.1], [2.61, 12.0, 9.95], [0.0, 13.75, 9.95], [0.0, 11.04, 10.91], [2.6, 7.36, 10.91], [2.6, 10.12, 11.82], [0.0, 8.28, 11.82], [1.3, 12.88, 12.74], [3.9, 12.88, 12.74], [2.6, 8.28, 13.66], [0.0, 10.12, 13.66], [0.0, 7.36, 14.58], [2.6, 11.04, 14.58], [2.6, 13.81, 15.58], [0.01, 11.99, 15.56], [1.31, 9.2, 16.43], [3.91, 9.22, 16.44], [2.64, 11.89, 17.41], [0.13, 13.93, 17.41], [0.05, 11.0, 18.22], [2.57, 7.4, 18.16], [2.75, 10.06, 19.46], [5.13, 8.23, 19.16], [1.33, 12.64, 20.1], [3.94, 13.09, 19.68], [2.61, 15.75, 6.58], [0.01, 17.35, 6.58], [0.0, 14.65, 7.25], [2.61, 18.46, 7.25], [2.6, 21.21, 8.16], [0.0, 19.26, 8.16], [1.31, 16.56, 9.1], [3.91, 16.56, 9.1], [2.61, 19.36, 9.95], [0.0, 21.11, 9.95], [0.0, 18.39, 10.91], [2.6, 14.72, 10.91], [2.6, 17.48, 11.82], [0.0, 15.64, 11.82], [1.3, 20.24, 12.74], [3.9, 20.24, 12.74], [2.6, 15.64, 13.66], [0.0, 17.48, 13.66], [0.0, 14.72, 14.58], [2.6, 18.4, 14.58], [2.6, 21.13, 15.51], [5.19, 19.34, 15.52], [1.25, 16.66, 16.48], [3.86, 16.53, 16.42], [2.53, 19.29, 17.35], [5.13, 21.17, 17.38], [5.06, 18.38, 18.26], [2.63, 14.88, 18.27], [2.51, 17.6, 19.29], [0.31, 15.72, 19.61], [1.2, 20.26, 19.96], [3.82, 20.5, 20.27], [3.39, 2.92, 33.65], [0.79, 5.12, 33.74], [0.79, 2.91, 32.17], [2.09, 5.12, 31.38], [4.69, 5.12, 31.39], [3.39, 2.91, 30.58], [0.79, 2.92, 29.02], [3.39, 5.12, 29.03], [3.39, 2.91, 27.47], [4.69, 5.12, 26.68], [2.09, 5.12, 26.68], [0.81, 2.89, 25.87], [3.43, 2.84, 24.47], [0.8, 5.22, 24.42], [0.85, 2.87, 23.09], [2.17, 5.29, 22.21], [4.75, 5.15, 22.17], [0.51, 3.09, 20.6], [3.39, 7.33, 33.65], [0.79, 9.54, 33.74], [0.79, 7.33, 32.17], [2.09, 9.53, 31.38], [4.69, 9.53, 31.39], [3.39, 7.33, 30.58], [0.79, 7.34, 29.02], [3.39, 9.53, 29.03], [3.39, 7.33, 27.47], [4.69, 9.53, 26.68], [2.09, 9.53, 26.68], [0.78, 7.35, 25.95], [3.39, 7.37, 24.27], [0.68, 9.43, 24.23], [0.59, 7.57, 21.83], [2.4, 9.53, 22.24], [0.14, 10.07, 20.87], [3.19, 7.53, 20.85], [3.39, 11.75, 33.65], [0.79, 13.95, 33.74], [0.79, 11.74, 32.17], [2.09, 13.95, 31.38], [4.69, 13.95, 31.39], [3.39, 11.74, 30.58], [0.79, 11.75, 29.02], [3.39, 13.95, 29.03], [3.39, 11.74, 27.47], [4.69, 13.95, 26.68], [2.09, 13.95, 26.68], [0.8, 11.72, 25.86], [3.42, 11.76, 24.56], [0.76, 14.02, 24.36], [0.87, 11.74, 22.85], [2.29, 13.95, 22.24], [4.92, 14.05, 21.91], [3.54, 11.71, 21.71], [3.39, 16.16, 33.65], [0.79, 18.37, 33.74], [0.79, 16.16, 32.17], [2.09, 18.36, 31.38], [4.69, 18.36, 31.39], [3.39, 16.16, 30.58], [0.79, 16.17, 29.02], [3.39, 18.36, 29.03], [3.39, 16.16, 27.47], [4.69, 18.36, 26.68], [2.09, 18.36, 26.68], [0.82, 16.19, 25.87], [3.47, 16.28, 24.29], [0.84, 18.4, 24.19], [0.9, 16.28, 22.52], [2.4, 18.57, 21.82], [4.96, 18.14, 21.03], [3.25, 15.95, 21.01], [3.39, 20.58, 33.65], [0.79, 0.71, 33.74], [0.79, 20.57, 32.17], [2.09, 0.7, 31.38], [4.69, 0.7, 31.39], [3.39, 20.57, 30.58], [0.79, 20.58, 29.02], [3.39, 0.7, 29.03], [3.39, 20.57, 27.47], [4.69, 0.7, 26.68], [2.09, 0.7, 26.68], [0.75, 20.54, 25.89], [3.31, 20.62, 24.25], [0.76, 0.53, 24.21], [0.57, 20.47, 22.49], [3.17, 2.97, 21.44], [4.58, 0.67, 21.79], [1.98, 0.54, 21.05]], "relaxed_positions_A": [[2.61, 1.03, 6.58], [0.01, 2.64, 6.58], [0.0, 22.01, 7.25], [2.61, 3.74, 7.25], [2.6, 6.49, 8.16], [0.0, 4.54, 8.16], [1.31, 1.84, 9.1], [3.91, 1.84, 9.1], [2.61, 4.65, 9.95], [0.0, 6.39, 9.95], [0.0, 3.68, 10.91], [2.6, 0.0, 10.91], [2.6, 2.76, 11.82], [0.0, 0.92, 11.82], [1.3, 5.52, 12.74], [3.9, 5.52, 12.74], [2.6, 0.92, 13.66], [0.0, 2.76, 13.66], [0.0, 0.0, 14.58], [2.6, 3.68, 14.58], [2.63, 6.43, 15.48], [5.22, 4.62, 15.45], [1.32, 1.74, 16.4], [3.91, 1.81, 16.4], [2.63, 4.58, 17.3], [5.24, 6.46, 17.32], [0.07, 3.63, 18.07], [2.6, 22.01, 18.31], [2.64, 2.62, 19.07], [5.17, 0.94, 19.24], [1.29, 5.61, 19.86], [3.89, 5.29, 19.82], [2.61, 8.39, 6.58], [0.01, 9.99, 6.58], [0.0, 7.29, 7.25], [2.61, 11.1, 7.25], [2.6, 13.85, 8.16], [0.0, 11.9, 8.16], [1.31, 9.2, 9.1], [3.91, 9.2, 9.1], [2.61, 12.0, 9.95], [0.0, 13.75, 9.95], [0.0, 11.04, 10.91], [2.6, 7.36, 10.91], [2.6, 10.12, 11.82], [0.0, 8.28, 11.82], [1.3, 12.88, 12.74], [3.9, 12.88, 12.74], [2.6, 8.28, 13.66], [0.0, 10.12, 13.66], [0.0, 7.36, 14.58], [2.6, 11.04, 14.58], [2.61, 13.8, 15.54], [0.01, 11.98, 15.53], [1.36, 9.15, 16.4], [3.97, 9.3, 16.47], [2.71, 11.9, 17.38], [0.07, 13.92, 17.38], [0.19, 11.05, 18.24], [2.68, 7.4, 18.17], [2.76, 10.09, 19.43], [5.24, 8.29, 19.21], [1.42, 12.83, 20.17], [4.03, 13.01, 19.72], [2.61, 15.75, 6.58], [0.01, 17.35, 6.58], [0.0, 14.65, 7.25], [2.61, 18.46, 7.25], [2.6, 21.21, 8.16], [0.0, 19.26, 8.16], [1.31, 16.56, 9.1], [3.91, 16.56, 9.1], [2.61, 19.36, 9.95], [0.0, 21.11, 9.95], [0.0, 18.39, 10.91], [2.6, 14.72, 10.91], [2.6, 17.48, 11.82], [0.0, 15.64, 11.82], [1.3, 20.24, 12.74], [3.9, 20.24, 12.74], [2.6, 15.64, 13.66], [0.0, 17.48, 13.66], [0.0, 14.72, 14.58], [2.6, 18.4, 14.58], [2.6, 21.15, 15.53], [5.19, 19.33, 15.53], [1.27, 16.66, 16.49], [3.88, 16.53, 16.44], [2.55, 19.3, 17.34], [5.17, 21.18, 17.37], [5.07, 18.43, 18.29], [2.58, 14.77, 18.24], [2.54, 17.56, 19.26], [0.18, 15.72, 19.49], [1.24, 20.18, 20.0], [3.84, 20.41, 20.3], [3.35, 2.93, 33.74], [0.75, 5.14, 33.83], [0.75, 2.93, 32.26], [2.05, 5.13, 31.48], [4.65, 5.13, 31.48], [3.35, 2.93, 30.67], [0.75, 2.94, 29.11], [3.35, 5.14, 29.12], [3.35, 2.93, 27.56], [4.65, 5.13, 26.77], [2.05, 5.13, 26.77], [0.78, 2.89, 25.97], [3.4, 2.86, 24.55], [0.77, 5.22, 24.5], [0.84, 2.88, 23.18], [2.12, 5.35, 22.28], [4.7, 5.18, 22.25], [0.5, 3.11, 20.67], [3.35, 7.35, 33.74], [0.75, 9.55, 33.83], [0.75, 7.34, 32.26], [2.05, 9.55, 31.48], [4.65, 9.55, 31.48], [3.35, 7.34, 30.67], [0.75, 7.35, 29.11], [3.35, 9.55, 29.12], [3.35, 7.34, 27.56], [4.65, 9.55, 26.77], [2.05, 9.55, 26.77], [0.75, 7.36, 26.04], [3.35, 7.39, 24.35], [0.63, 9.44, 24.31], [0.51, 7.63, 21.81], [2.33, 9.55, 22.3], [0.16, 10.24, 20.84], [3.16, 7.62, 20.85], [3.35, 11.76, 33.74], [0.75, 13.97, 33.83], [0.75, 11.76, 32.26], [2.05, 13.96, 31.48], [4.65, 13.97, 31.48], [3.35, 11.76, 30.67], [0.75, 11.77, 29.11], [3.35, 13.97, 29.12], [3.35, 11.76, 27.56], [4.65, 13.96, 26.77], [2.05, 13.96, 26.77], [0.76, 11.75, 25.96], [3.36, 11.69, 24.65], [0.59, 14.04, 24.45], [0.79, 11.78, 22.93], [2.36, 13.94, 22.6], [4.97, 14.13, 21.89], [3.44, 11.74, 21.78], [3.35, 16.18, 33.74], [0.75, 18.38, 33.83], [0.75, 16.17, 32.26], [2.05, 18.38, 31.48], [4.65, 18.38, 31.48], [3.35, 16.17, 30.67], [0.75, 16.18, 29.11], [3.35, 18.38, 29.12], [3.35, 16.17, 27.56], [4.65, 18.38, 26.77], [2.05, 18.38, 26.77], [0.8, 16.21, 25.97], [3.47, 16.37, 24.35], [0.83, 18.46, 24.27], [0.97, 16.29, 22.73], [2.37, 18.51, 21.85], [4.94, 17.97, 21.03], [2.99, 15.68, 20.84], [3.35, 20.59, 33.74], [0.75, 0.72, 33.83], [0.75, 20.59, 32.26], [2.05, 0.72, 31.48], [4.65, 0.72, 31.48], [3.35, 20.59, 30.67], [0.75, 20.6, 29.11], [3.35, 0.72, 29.12], [3.35, 20.59, 27.56], [4.65, 0.72, 26.77], [2.05, 0.72, 26.77], [0.72, 20.57, 26.02], [3.28, 20.64, 24.32], [0.73, 0.52, 24.26], [0.53, 20.45, 22.49], [3.14, 3.0, 21.53], [4.6, 0.69, 21.81], [1.99, 0.51, 21.09]], "largest_force_eV_per_A": 0.069}, "notes_on_the_results": {"warnings": ["The joined cell has rearranged, moving an atom of Pd in SrPd₅ by 2.6 Å, and another search could end elsewhere."]}, "run_times": ["structure search with the learned potential PET-MAD and D3 (186 atoms): 538 s on 16 vCPUs (AMD EPYC).", "r²SCAN+rVV10 relaxation of a slab in our DFT code, 7 runs (90 to 186 atoms): 146 to 3,920 s each on 16 vCPUs (AMD EPYC).", "r²SCAN+rVV10 single point of a slab in our DFT code, 3 runs (186 atoms): 388 to 464 s each on 60 vCPUs (AMD EPYC).", "r²SCAN+rVV10 single point of a slab in our DFT code, 4 runs (90 to 96 atoms): 97 to 223 s each on 16 vCPUs (AMD EPYC)."]}